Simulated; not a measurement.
{"formula": "LaMg2Zn", "space_group": "F-43m", "property": "Bader charges", "method": {"name": "r²SCAN, with Bader's analysis of the density", "program": "our DFT code", "known_error": "In our tests on over 100 crystals, our DFT code's and VASP's mean charges of an element differed by 0.01 e in the median, and by about 0.3 e at most, in perchlorates, where our DFT code's match a calculation with all the electrons."}, "notes": ["Sites are numbered by element in the order of the structure's list, and are given only where an element's atoms differ by 0.05 e or more.", "A Bader charge is not an oxidation state: in a salt it's usually smaller, and in an alloy it also counts how the atoms share the space.", "Our own script averages the atoms' charges, and gives any maximum of the density on a bond between two like atoms of a non-metal or metalloid to those atoms.", "Electrons between the atoms, as in an electride, count as an atom's unless the density has a maximum there."], "structure": {"cell": {"a": 7.259}, "sites": [["La", "4a", 0, 0, 0], ["Mg", "4b", 0.5, 0.5, 0.5], ["Mg", "4c", 0.25, 0.25, 0.25], ["Zn", "4d", 0.75, 0.75, 0.75]], "relaxed_in": "r²SCAN", "starting_structure": "a calculated one from the Alexandria database"}, "values": {"mean_charges_e": {"La": 0.86, "Mg": 0.41, "Zn": -1.68}, "charges_of_unlike_sites_e": {"Mg1": 1.26, "Mg2": -0.44}, "mean_basin_volumes_Å3": {"La": 27.3, "Mg": 17.5, "Zn": 33.3}}, "ground_state": {"method": "r²SCAN", "program": "our DFT code", "energy_above_hull_meV_per_atom": 32, "magnetic_order": "none"}, "run_times": {"this_property": ["Our DFT code, r²SCAN single point with Bader charges (4 atoms, 13×13×13 k-mesh): 12 s on 4 vCPUs (AMD EPYC)."]}}